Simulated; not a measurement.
{"subject": "Segregation of Ru in place of Ti to the (113) twin boundary of TiSi2 (C54)", "series": ["Guests in place of Ti at the (113) twin boundary of TiSi2 (C54), in which the guest changes", "Ru in place of Ti at the grain boundaries of TiSi2 (C54), in which the boundary changes"], "method": "Plane-wave PAW r²SCAN, at a cutoff of 450 eV, with no spin–orbit coupling, zero-point energy or entropy. The periodic cell has 144 sites and one guest for every 0.72 nm² of the boundary, 8.3 Å from its images. Its size is fixed, and its second boundary, whose atoms are held, is 14.3 Å away. The learned potential PET-MAD proposed forms at the boundary from 43 starts. r²SCAN relaxed 6 of those forms, mostly the likeliest to be lowest. The perfect crystal, in a cell of 96 sites, was searched likewise. Throughout, the perfect crystal included, the guest replaces one Ti atom. It may prefer another sort of site, which isn't compared here. A guest beside a vacancy wasn't tried, and a large one may lie lower there. Relaxations ran to 0.015 eV/Å, looser than the program's default, on 5 k-points with a Gaussian smearing of 0.25 eV. Each energy is a single point on 28 k-points, at a smearing of 0.15 eV, with a search for lower electronic states, extrapolated to no smearing. In those the program solves a few k-points and interpolates to the rest, which isn't its default, and the search's trials take a coarser mesh. The other cells' meshes are about as dense. The other methods are such single points on r²SCAN's lowest structures, scaled to their own volume of TiSi2: PBEsol (360 eV, lengths × 0.996) and RPBE (360 eV, lengths × 1.0114). Neighbours are an element's atoms up to 1.25 times as far as its nearest. A segregation energy is a form's energy less that of the guest's lowest form in the perfect crystal, so a negative one means that the boundary binds it. Whether the guest would dissolve or precipitate isn't tested.", "known_errors": "In our tests on 6 cases in conducting compounds, twice the area moved the lowest segregation energy by 0.03 eV on average (3% of the mean size, and at most 0.05 eV), and the change in the work of separation by 0.02 eV on average (2% of the mean size, and at most 0.03 eV). Harder searches on other potentials found a form over 0.05 eV lower, in the bulk or at the boundary, in 1 of 20 random cases, and on the faces in 1 of 20. The wider cells were of NiAl, RuAl and TiN, the searches were in those, ZrN and TaN, and neither had a silicide or an antisite.", "lab_check": "Too few measurements could be compared to pass or fail our segregation energies in conducting compounds. Against the only one, a loosely measured free energy in NiAl, r²SCAN bound the guest too strongly, by 438% of the measured size.", "clean_boundary": {"method": "r²SCAN", "crystal": "C54", "disorientation_deg": 68.98, "energy_J_m2": 1.369, "excess_volume_A": 0.21, "work_of_separation_J_m2": 2.84, "roomiest_hole_radius_A": 2.13, "roomiest_hole_radius_in_the_bulk_A": 1.74, "repeat_in_coincidence_cells": 1, "found_by": "A search of 7,218 trials on interatomic potentials, ranked by the learned PET-MAD, varied the grains' slide, the boundary's number of atoms and its repeat, at the crystal's composition. r²SCAN relaxed the lowest candidates, and this is the lowest of those that ended soundly, or the simplest that ties with it. Another form lies within 3% of its energy."}, "in_the_perfect_crystal": [{"form": "in place of Ti", "r²SCAN": {"site_without_the_guest": {"neighbours": "10 Si at a mean 2.67 Å and 4 Ti at a mean 3.19 Å", "Voronoi_volume_A3": 14.0}, "guest_to_neighbours_A": {"Si": [2.53, 2.53, 2.53, 2.53, 2.77, 2.77, 2.77, 2.77, 2.79, 2.8], "Ti": [3.2, 3.2, 3.21, 3.21]}, "guest_Voronoi_volume_A3": 14.1, "largest_move_of_the_host_A": 0.05, "guest_Bader_charge_e": -0.68}}], "at_the_boundary": [{"form": "in place of Ti, 1.2 Å from the plane", "such_places_per_nm2": 2.79, "r²SCAN": {"site_without_the_guest": {"neighbours": "8 Si at a mean 2.63 Å and 4 Ti at a mean 3.24 Å", "Voronoi_volume_A3": 15.1}, "guest_to_neighbours_A": {"Si": [2.39, 2.43, 2.45, 2.49, 2.5, 2.56, 2.7, 2.73], "Ti": [3.1, 3.11, 3.24, 3.39]}, "guest_Voronoi_volume_A3": 13.7, "largest_move_of_the_host_A": 0.46, "guest_Bader_charge_e": -1.01, "segregation_energy_eV": -1.14}}, {"form": "in place of Ti, 1.3 Å from the plane (the roomiest site)", "such_places_per_nm2": 2.79, "r²SCAN": {"site_without_the_guest": {"neighbours": "8 Si at a mean 2.66 Å and 5 Ti at a mean 3.24 Å", "Voronoi_volume_A3": 15.9}, "guest_off_that_site_A": 0.33, "guest_to_neighbours_A": {"Si": [2.39, 2.45, 2.47, 2.53, 2.65, 2.65, 2.71, 2.72], "Ti": [2.98, 3.18, 3.31, 3.47, 3.47]}, "guest_Voronoi_volume_A3": 14.9, "largest_move_of_the_host_A": 0.24, "guest_Bader_charge_e": -0.84, "segregation_energy_eV": -0.46}}, {"form": "in place of Ti, 3.5 Å from the plane", "such_places_per_nm2": 2.79, "r²SCAN": {"site_without_the_guest": {"neighbours": "10 Si at a mean 2.67 Å and 4 Ti at a mean 3.21 Å", "Voronoi_volume_A3": 14.0}, "guest_to_neighbours_A": {"Si": [2.43, 2.46, 2.49, 2.53, 2.64, 2.64, 2.81, 2.84, 2.96, 2.98], "Ti": [3.12, 3.2, 3.23, 3.36]}, "guest_Voronoi_volume_A3": 13.9, "largest_move_of_the_host_A": 0.11, "guest_Bader_charge_e": -0.77, "segregation_energy_eV": -0.01}}, {"form": "in place of Ti, 2.0 Å from the plane", "such_places_per_nm2": 2.79, "r²SCAN": {"site_without_the_guest": {"neighbours": "10 Si at a mean 2.67 Å and 3 Ti at a mean 3.16 Å", "Voronoi_volume_A3": 14.3}, "guest_to_neighbours_A": {"Si": [2.45, 2.47, 2.47, 2.54, 2.65, 2.72, 2.73, 2.77, 2.84, 2.85], "Ti": [3.07, 3.09, 3.26]}, "guest_Voronoi_volume_A3": 13.7, "largest_move_of_the_host_A": 0.28, "guest_Bader_charge_e": -0.76, "segregation_energy_eV": 0.07}}, {"form": "in place of Ti, 0.5 Å from the plane", "such_places_per_nm2": 2.79, "r²SCAN": {"site_without_the_guest": {"neighbours": "10 Si at a mean 2.72 Å and 4 Ti at a mean 3.29 Å", "Voronoi_volume_A3": 15.3}, "guest_to_neighbours_A": {"Si": [2.48, 2.56, 2.57, 2.58, 2.61, 2.65, 2.68, 2.82, 2.97], "Ti": [3.21, 3.26, 3.31, 3.36]}, "guest_Voronoi_volume_A3": 14.8, "largest_move_of_the_host_A": 0.29, "guest_Bader_charge_e": -0.62, "segregation_energy_eV": 0.09}}, {"form": "in place of Ti, 2.9 Å from the plane (the tightest site)", "such_places_per_nm2": 2.79, "r²SCAN": {"site_without_the_guest": {"neighbours": "10 Si at a mean 2.65 Å and 4 Ti at a mean 3.19 Å", "Voronoi_volume_A3": 13.8}, "guest_to_neighbours_A": {"Si": [2.45, 2.48, 2.5, 2.58, 2.64, 2.69, 2.71, 2.76, 2.76, 2.9], "Ti": [3.11, 3.22, 3.23, 3.27]}, "guest_Voronoi_volume_A3": 13.7, "largest_move_of_the_host_A": 0.14, "guest_Bader_charge_e": -0.73, "segregation_energy_eV": 0.34}}], "lowest_form": {"segregation_energy_eV": {"r²SCAN": -1.14, "PBEsol": -1.0, "RPBE": -1.01}, "agreement": "The methods agree on the sign. In r²SCAN, PBEsol and RPBE the boundary binds the guest. They span 0.14 eV, or 12% of the largest."}, "cohesion": {"method": "The cell is parted at a weak cut, though not the weakest, by 13 Å of vacuum, with a dipole correction, and relaxed. The change in the work of separation is the guest's energy on the faces less that in its lowest form at the boundary (Rice and Wang's measure), so a positive one strengthens it and a negative one embrittles it. This is ideal brittle parting, with no plasticity, and it matters only as far as the guest gathers there. r²SCAN relaxed 4 of the potential's forms on the faces.", "lab_check": "Too few measurements could be compared to pass or fail our changes to cohesion in conducting compounds. r²SCAN had the right sign for 0 of 2 guests that mechanical tests find to strengthen NiAl's boundaries, or for 2 of 2 with the guest left where the cut finds it. No other compound was checked.", "doubts": ["Some of these results are doubtful; see the notes after them."], "with_the_guest_in_its_lowest_form_on_or_just_under_either_face": {"form": "in place of Ti, 1.1 Å beneath the outermost plane of a face that ends in Si, though open to the vacuum", "r²SCAN": {"site_without_the_guest": {"neighbours": "8 Si at a mean 2.64 Å and 2 Ti at a mean 3.18 Å"}, "guest_to_neighbours_A": {"Si": [2.39, 2.45, 2.47, 2.57, 2.58, 2.6, 2.63, 2.78], "Ti": [2.94, 3.25]}, "largest_move_of_the_host_A": 0.29, "guest_Bader_charge_e": -0.82, "change_in_work_function_eV": -0.12, "segregation_energy_eV": -0.89}, "change_in_work_of_separation_eV_per_guest": {"r²SCAN": 0.25, "PBEsol": 0.19, "RPBE": 0.21}, "at_this_coverage": {"r²SCAN": {"J_m2": 0.06, "percent_of_the_clean_work": 2.0}}, "agreement": "The methods agree on the sign. In r²SCAN, PBEsol and RPBE it raises the work of this parting, which may not be the easiest. They span 0.06 eV, or 24% of the largest."}, "with_the_guest_left_where_that_cut_finds_it": "That cut misses the guest, which stays 1.3 Å under a face.", "notes_on_the_results": {"doubts": ["So its faces are metastable, and the value of a guest that disturbs them is unsure by up to about 0.5 eV."]}}, "structure": {"about": "The lowest form at the boundary, relaxed in r²SCAN, in Å, from the guest outwards. The boundary is normal to z.", "cell": [[9.515, 0.0, 0.0], [3.6, 7.522, 0.0], [0.0, 0.0, 28.52]], "atoms": "Ru 0.00 0.00 0.00; Si 0.06 0.13 -2.38; Si -1.98 0.96 1.03; Si 0.00 2.38 -0.58; Si 1.08 -0.60 2.16; Si -0.02 -2.13 -1.30; Si -2.27 -1.12 -0.37; Si 2.28 1.11 0.94; Si 2.46 -1.13 -0.36; Ti -2.41 1.28 -1.47; Ti 2.39 1.27 -1.52; Ti 1.12 -2.89 0.92; Ti -1.23 -1.56 2.74; Si -0.08 2.51 2.54; Si 2.32 -0.93 -3.01; Si -2.42 -0.93 -2.99; Si -2.19 3.49 -0.17; Si -0.04 0.15 4.17; Si -3.58 -0.67 2.26; Si 1.13 1.99 -3.63; Si 2.50 3.49 -0.19; Si -1.16 3.04 -2.85; Ti -0.03 -2.09 -3.83; Ti 2.41 1.28 3.41; Ti -2.42 1.31 3.45; Ti 2.35 -3.28 -2.09; Ti -2.46 -3.30 -2.08; Si 1.13 -2.82 3.54; Ti -1.23 0.83 -4.43; Si 2.30 3.52 2.07; Ti 3.50 -1.55 2.73; Ti -3.59 -2.91 0.94; Ti 4.75 0.16 0.24; Si -2.55 3.52 2.09; Si 4.78 0.18 -2.30; Si 1.19 -0.32 -5.19; Si -4.81 -2.09 -1.23; Si 4.77 2.47 -0.70; Si -3.62 1.98 -3.63; Si 2.30 -1.02 4.93; Si 3.61 3.06 -2.88; Si -2.43 -1.02 4.95; Ti 3.54 0.83 -4.42; Ti -0.05 2.51 5.14; Si 4.71 2.36 2.42; Si -3.62 -2.80 3.60; Si 2.36 -3.23 -4.63; Ti -0.04 -2.12 5.74; Si -2.39 -3.22 -4.63; Si 2.30 3.63 4.46; Si -1.27 -1.42 -5.96; Si -2.44 3.66 4.47; Si -3.58 -0.33 -5.18; Si 4.71 0.14 4.22; Si -1.25 3.18 -5.38; Ti -4.80 -2.10 -3.80; Si 2.37 1.32 5.94; Si -2.39 1.33 5.96; Ti 1.15 2.04 -6.18; Si -0.08 0.22 6.71; Si 3.49 -1.43 -5.95; Si -1.21 0.90 -6.97; Si 3.50 3.18 -5.39; Ti 1.13 -2.58 -6.75; Ti 4.71 2.51 5.12; Ti -3.61 2.04 -6.18; Si 2.32 -3.28 6.57; Si -2.43 -3.28 6.57; Si 1.12 -0.21 -7.68; Ti -4.80 -2.12 5.77; Si 3.55 0.89 -6.96; Ti 2.32 -0.92 7.49; Ti -2.43 -0.92 7.50; Si -1.26 3.13 7.30; Ti -3.63 -2.58 -6.75; Si 4.68 0.23 6.72; Ti 1.15 1.98 8.08; Si -1.23 -3.72 -7.54; Si -3.64 -0.21 -7.68; Si -0.04 -2.08 8.29; Si 3.50 3.12 7.29; Ti -1.28 -1.37 -8.50; Si -0.08 2.71 -8.31; Si -1.20 0.82 8.88; Ti -3.61 1.98 8.09; Ti 3.48 -1.37 -8.50; Ti 2.32 1.53 -9.14; Ti -2.43 1.53 -9.14; Si 3.55 0.82 8.88; Si 1.11 -2.45 -9.30; Si 1.11 -0.29 9.63; Si -0.02 0.40 -9.79; Si -4.79 -2.08 8.31; Si 2.28 -3.18 9.07; Si 4.67 2.71 -8.31; Si -2.48 -3.19 9.07; Si -3.65 -2.45 -9.30; Si -3.65 -0.29 9.63; Si -5.99 -3.72 -7.53; Ti -1.22 3.18 9.84; Ti -1.25 -1.44 10.45; Si -1.30 -3.63 -10.04; Si 1.19 2.01 10.63; Si 4.73 0.40 -9.79; Ti 3.53 3.18 9.84; Si 2.29 -0.65 -10.67; Si -2.47 -0.65 -10.67; Ti 3.51 -1.43 10.45; Ti -0.14 2.77 -10.85; Si -3.57 2.02 10.63; Si -1.27 0.93 11.39; Si 1.16 -2.60 11.26; Ti -0.09 -1.91 -11.48; Si 3.49 0.93 11.39; Si -3.60 -2.60 11.26; Ti 4.62 2.77 -10.85; Si 2.34 1.60 -11.82; Si -2.41 1.60 -11.82; Si 0.02 0.51 -12.19; Ti 1.17 -0.26 12.16; Si -6.06 -3.63 -10.04; Si 2.26 -2.80 -12.01; Si -2.49 -2.80 -12.01; Si -1.29 -3.71 11.97; Ti -4.85 -1.91 -11.48; Ti -3.59 -0.26 12.17; Ti -0.04 2.71 12.78; Si 4.78 0.51 -12.19; Si -1.22 -1.45 13.02; Ti 2.33 -0.60 -13.31; Ti -2.43 -0.60 -13.31; Si 3.54 -1.45 13.02; Si -0.04 2.92 -13.31; Si 2.32 1.54 13.56; Si -2.43 1.54 13.57; Ti 4.72 2.71 12.78; Si -6.05 -3.71 11.98; Si -0.18 0.47 14.07; Si 1.03 -2.41 13.92; Si 4.72 2.92 -13.31; Ti -1.23 -3.65 -14.01; Si -3.73 -2.41 13.92; Si 4.57 0.47 14.07; Ti -5.98 -3.65 -14.01"}, "run_times": ["relaxations with the learned potential PET-MAD, which propose the guest's sites, 3 runs (96 to 144 atoms): 68 to 367 s each on 16 vCPUs (AMD EPYC).", "r²SCAN relaxation, 18 runs (96 to 144 atoms): 79 to 1,404 s each on 8 vCPUs (AMD EPYC, AMD EPYC 9755, Intel Xeon).", "r²SCAN single point, with a search for lower electronic states, in the DFT code, 2 runs (96 atoms): 330 to 436 s each on 8 vCPUs (AMD EPYC).", "PBEsol stresses of the perfect crystal, for its lattice, in the DFT code (6 atoms): 76 s on 16 vCPUs (AMD EPYC).", "PBEsol single point, with a search for lower electronic states, in the DFT code, 2 runs (96 atoms): 211 to 216 s each on 8 vCPUs (AMD EPYC).", "RPBE stresses of the perfect crystal, for its lattice, in the DFT code (6 atoms): 59 s on 16 vCPUs (AMD EPYC).", "RPBE single point, with a search for lower electronic states, in the DFT code, 2 runs (96 atoms): 163 to 179 s each on 8 vCPUs (AMD EPYC).", "r²SCAN single point, with a search for lower electronic states, in the DFT code, 8 runs (144 atoms): 473 to 741 s each on 16 vCPUs (AMD EPYC, Intel Xeon).", "PBEsol single point, with a search for lower electronic states, in the DFT code, 2 runs (144 atoms): 233 to 336 s each on 16 vCPUs (AMD EPYC, Intel Xeon).", "RPBE single point, with a search for lower electronic states, in the DFT code, 2 runs (144 atoms): 357 to 359 s each on 16 vCPUs (AMD EPYC).", "r²SCAN single point, with a search for lower electronic states, in the DFT code, 2 runs (144 atoms): 62 to 77 s each on one H100.", "PBEsol single point, with a search for lower electronic states, in the DFT code, 3 runs (144 atoms): 27 to 34 s each on one H100.", "RPBE single point, with a search for lower electronic states, in the DFT code, 3 runs (144 atoms): 25 to 29 s each on one H100."]}